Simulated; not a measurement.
{"formula": "V4Mn3Co", "space_group": "Pmmm", "property": "magnetocrystalline anisotropy and orbital moments", "method": {"name": "r²SCAN with spin–orbit coupling, in the projected form, by second variation, summed by tetrahedra", "program": "dft", "known_error": "On 20 ferromagnetic metals in our tests, given their measured structures and orders, it had the measured easy direction for 16 and the anisotropy constant within a factor of two for 10, but another order can reverse its sign. r²SCAN has no unique form for spins that can tilt. On 60 random magnets with small cells, in the DFT code but with smearing, older PAW data and coarser k-meshes, the spin–orbit part in its multicollinear form, which we trust less, differed from the projected form's by a median of 21%, and had the other sign for 6. In the projected form, second variation came within 10% of self-consistent runs for 56 of the 58 of those that had both."}, "notes": ["The anisotropy is for 0 K, and includes the dipolar energy. We haven't tested the orbital moments against measurements.", "The remaining notes are on the crystal's structure and ground state.", "r²SCAN puts the magnetic metals Cr, Fe and Co too low in energy beside many of their compounds, so one that has been made can seem unstable, most of all where that element is among its competing phases.", "r²SCAN can give a metal moments that are too large, or that the real one lacks, and can choose the wrong order.", "r²SCAN's large moments on V made several metals' volumes over 5% too large in our tests."], "caution": "Some of these results are doubtful; see the notes after them.", "structure": {"cell": {"a": 2.97, "b": 4.129, "c": 8.254}, "sites": [["V", "1a", 0, 0, 0], ["V", "1c", 0, 0, 0.5], ["V", "2r", 0, 0.5, 0.2546], ["Mn", "1f", 0.5, 0.5, 0], ["Mn", "2s", 0.5, 0, 0.2528], ["Co", "1h", 0.5, 0.5, 0.5]], "relaxed_in": "r²SCAN", "starting_structure": "a calculated one from the Alexandria database"}, "values": {"anisotropy_constant_MJ_per_m3": 0.089, "anisotropy_energy_meV_per_magnetic_atom": 0.007, "easy_axis": "a", "hard_axis": "c", "direction_is_clear_of_the_k_point_error": true, "spin_magnetisation_T": 0.18, "orbital_moments_μB": {"spins along a": {"V1": -0.024, "V2": -0.014, "V3": -0.019, "Mn1": 0.01, "Mn2": 0.011, "Co": 0.029}, "spins along b": {"V1": -0.024, "V2": -0.023, "V3": -0.015, "Mn1": 0.011, "Mn2": 0.011, "Co": 0.027}}}, "ground_state": {"method": "r²SCAN", "program": "dft", "energy_above_hull_meV_per_atom": 45, "magnetic_order": "ferrimagnetic"}, "notes_on_the_results": {"notes": ["In the calculated order, spins are opposed in all of the Mn2–V2 pairs at 2.52 Å and in none of the Co–V2 pairs at 2.54 Å. An element's sites are numbered as they come in the structure. The real crystal's pattern can be another.", "Spin–orbit coupling is added to the collinear state by second variation. In r²SCAN the spin moments within atomic spheres are V1 1.81, V2 1.41, V3 1.58, Mn1 −2.45, Mn2 −2.36, Co 1.12 μB. The magnetic atoms are taken to be those of V1, V2, V3, Mn1, Mn2 and Co.", "The easiest direction is a. Spins along b cost 0.0070 meV per magnetic atom more, and along c, the hardest, 0.0119. The barrier between the first two is K = 0.089 MJ/m³, to within about 0.007 from the k-points and how they are summed.", "In meV per magnetic atom, the energy along b less that along a is made of +0.0031 from spin–orbit coupling in second variation with smearing, −0.0010 from removing the smearing and +0.0049 from the dipolar fields between the atoms (without a sample's shape). Half the change in each element's spin–orbit energy is V −0.0025, Mn +0.0138, Co −0.0077. That splits what two elements cause together equally between them, and would add up to the first part if second order were exact.", "Orbital moments are means over a site's atoms, projected on orthogonalised (Löwdin) atomic orbitals, in second variation, and positive where parallel to the atom's spin.", "The anisotropy field 2|K|/M would be 1.23 T and the hardness 1.84, but no field, magnetic hardness or energy product is given as a value where μ₀M is under 0.2 T.", "The elements' parts nearly cancel, so second variation may be far off a self-consistent result.", "The dipolar part is summed over the spin density of the run without spin–orbit coupling. It leaves out each atom's field on itself, taking an atom to be all the points that lie nearest to it. With touching spheres as the atoms, it would be +0.0043 meV per magnetic atom, in place of +0.0049.", "In its projected form, r²SCAN sees the spin density only along the direction that is being tested, so a tilt of the spins away from that direction has no exchange field.", "The finest k-mesh has 3,888 points. The directions' energies are summed on it by tetrahedra, which have no smearing but converge more slowly with the k-mesh. The density, the spin and orbital moments and the elements' shares have a Gaussian smearing of 0.1 eV. The PAW data and the cutoff, of 561 eV, are the defaults of the DFT code."]}, "run_times": {"this_property": ["r²SCAN single point (8 atoms, 486 k-points, spin-polarised): 34 s on 4 vCPUs (Intel Xeon).", "NumPy and SciPy, dipolar sum over the spin density: 4 s on 4 vCPUs (Intel Xeon).", "r²SCAN single point with force-theorem magnetic anisotropy, continued from the converged state (8 atoms, 486 k-points, 3,888-point k-mesh for the non-self-consistent bands, spin-polarised): 4.8 min on 4 vCPUs (Intel Xeon).", "Together these used 22 vCPU-minutes."]}}